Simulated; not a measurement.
{"material": "amorphous SiO₂/largely crystalline HfO₂ with an oxide layer of 50% Al and 50% Ra", "family": "dipole layers between amorphous silica and largely crystalline hafnia", "design": {"dopant": "Ra", "codopant": "Al", "share": 50}, "added_cations_1e14_per_cm2": {"Al": 3.63, "Ra": 3.63}, "method": "Learned potentials made this structure. NEP89 quenched the two films, and PET-MAD relaxed them, and then, with every mass set to 25 u, melted the middle of the stack at 5000 K, held it at 3200 K for 4.5 ps, cooled it to 1400 K in 9 ps and then to 100 K, and relaxed it. r²SCAN at 500 eV (PAW, Γ point, dipole correction) then relaxed it for up to 12 steps, towards 0.12 eV/Å. Atoms tagged 0 stayed where the potentials put them, and those tagged 2 moved as one body. The undoped stacks' and crystalline oxides' values were calculated beforehand in the DFT code, with the same PAW files. A threshold shift is the vacuum step of a blank, which is the same stack with a layer of HfO₂, less this stack's.", "check_against_measurements": "This method missed its check: for six elements, differences between mean shifts were 0.32 V off, where 0.25 was allowed and predicting no change gives 0.44. That supports a large change's direction, and not its size. The other quantities are unchecked. Measured with Al alone, in other stacks: +40 mV for each 10¹⁴/cm² (Suarez-Segovia et al., IEEE Electron Device Letters), and +0.12 V for 0.56 nm of its oxide (Zheng et al., IEEE Transactions on Electron Devices, 2022). No measured shift was compared for Ra.", "limits": "There is no silicon channel, gate metal or fixed charge, and the layer was put at the interface by hand. The potentials have no explicit long-range electrostatics. PET-MAD's energies favour large dipoles more than r²SCAN's do, so it probably exaggerates differences between layers. The slab's free faces can set its gap. The melt's height is fixed by an assumed volume for each oxide, which the added thickness mostly repeats.", "note": "This is one small glass. Its step scatters from glass to glass by 0.6 to 1.2 V, depending on the layer, so only the mean of many is a prediction. A state's shares are as the DFT code divides it among the atoms, and another division would give other shares.", "zero_of_the_shifts": "The blank only adds HfO₂ to HfO₂, which should shift nothing, yet its vacuum step lies 0.26 ± 0.05 V from that of the stack with no layer, for an unknown cause. So the zero of these shifts is unsure by about that much, and those from the blank were mostly more negative than the measured ones.", "threshold_shift_of_all_cells_V": {"mean": -0.494, "standard_error": 0.077, "cells": 127, "mean_from_the_stack_with_no_layer": -0.227}, "r2SCAN": {"vacuum_step_hafnia_less_silica_eV": -1.573, "slab_gap_eV": 4.126, "highest_filled_state_shares": {"Si": 0.01, "O": 0.94, "Hf": 0.01, "Ra": 0.02, "Al": 0.02}, "lowest_empty_state_shares": {"Si": 0.02, "O": 0.53, "Hf": 0.09, "Ra": 0.34, "Al": 0.02}, "threshold_shift_V": -0.222, "largest_force_left_eV_per_angstrom": 0.178, "dopants": {"Al": {"effective_coordination_number": 4.07, "oxygen_bond_angstrom": 1.787, "share_of_its_oxygens_on_Si": 0.6, "share_of_its_oxygens_on_Hf": 0.33}, "Ra": {"effective_coordination_number": 5.02, "oxygen_bond_angstrom": 2.759, "share_of_its_oxygens_on_Si": 0.28, "share_of_its_oxygens_on_Hf": 0.67}}, "Si_O_Si_bridges": 43, "oxygens_on_one_Si": 10, "O_O_bonds": 0}, "structure_from_the_learned_potentials": {"cell_angstrom": [10.5, 10.5, 29.0], "elements": "Si O O Si O O Si O O O O O O O O O O O Si Si O Si O O O O Si Si O O Si O O Si Si O Si O Si Si O O O O Si Si O O O O O O O Si Si O O O Si Si Si O O Si O O O Si O O O Si O O O O Hf O O O O Hf O O O O Hf O O O O O O Hf O Hf O O Hf O O O O Hf Hf Hf Hf Hf O Hf Hf Hf Hf O Hf Hf Hf O Hf O O O O Hf O Hf O O O O O O O O O O Hf O O Hf O Hf O O Ra Ra O O Al O O Ra O O O Al O O Al Al O Ra", "tags": "001001101000110110010000100110111011001001111000011011011100100101110101111211211112112222121222212212221121211121221122111221112212122211222112111111111111111111", "positions_angstrom": [[9.808, 4.388, 5.915], [6.827, 3.411, 7.708], [9.599, 6.828, 12.125], [0.954, 9.727, 6.362], [6.502, 7.398, 5.366], [4.72, 6.593, 9.925], [2.947, 4.481, 9.026], [2.878, 5.903, 8.27], [8.469, 7.354, 9.74], [0.759, 0.532, 5.376], [5.803, 4.938, 5.918], [9.678, 7.114, 7.37], [4.217, 5.412, 12.552], [2.043, 2.342, 13.297], [9.866, 4.404, 7.529], [3.246, 8.499, 9.022], [8.147, 2.493, 11.672], [4.779, 7.23, 7.203], [6.358, 0.833, 6.35], [10.437, 10.389, 10.665], [8.28, 4.0, 5.52], [10.03, 7.358, 5.807], [0.396, 3.266, 5.422], [7.738, 0.859, 7.249], [6.236, 3.941, 10.197], [0.888, 8.255, 5.681], [6.811, 3.658, 6.112], [9.705, 8.285, 12.784], [3.998, 10.162, 10.985], [4.859, 0.7, 7.066], [0.035, 4.233, 8.965], [2.984, 7.656, 11.489], [6.314, 3.776, 12.809], [3.263, 0.778, 7.5], [5.762, 3.105, 8.921], [2.863, 4.924, 10.596], [3.914, 7.117, 8.546], [10.159, 9.804, 7.384], [4.238, 1.18, 10.344], [6.037, 6.415, 6.561], [4.265, 3.652, 8.527], [10.24, 3.695, 12.542], [5.623, 1.569, 9.499], [1.557, 3.739, 8.751], [3.73, 6.182, 11.192], [0.844, 1.93, 6.227], [7.196, 6.24, 7.72], [6.655, 10.052, 5.369], [10.175, 5.834, 5.24], [0.473, 0.281, 14.24], [10.373, 5.601, 9.851], [2.39, 1.992, 6.79], [1.402, 9.698, 10.421], [1.594, 1.371, 14.519], [7.415, 8.677, 5.763], [9.676, 9.324, 11.576], [9.79, 3.14, 9.87], [3.161, 1.081, 9.094], [9.21, 0.554, 7.896], [8.287, 7.394, 8.138], [9.757, 2.647, 11.4], [6.299, 2.237, 5.505], [8.869, 8.301, 5.119], [2.894, 9.032, 10.524], [10.222, 1.77, 7.426], [8.113, 5.12, 11.255], [4.143, 2.317, 11.482], [7.197, 3.822, 11.47], [7.6, 8.695, 7.406], [9.354, 0.272, 9.49], [2.43, 9.941, 7.03], [9.139, 6.212, 10.702], [4.779, 3.061, 18.347], [9.839, 0.259, 20.197], [6.231, 5.54, 20.158], [6.264, 9.115, 23.87], [6.259, 4.562, 18.141], [4.163, 8.262, 17.912], [2.766, 9.118, 23.872], [8.054, 5.791, 18.179], [2.724, 5.625, 20.214], [9.977, 9.662, 18.312], [7.712, 3.189, 18.66], [4.51, 6.712, 21.867], [2.763, 8.123, 20.049], [2.841, 0.907, 15.436], [4.509, 2.714, 23.444], [9.762, 6.676, 23.829], [1.012, 9.437, 22.058], [2.762, 3.863, 23.881], [2.81, 3.787, 16.669], [6.26, 1.422, 23.814], [4.305, 3.263, 14.46], [2.763, 0.052, 22.338], [1.005, 1.467, 21.859], [6.264, 0.053, 22.342], [4.508, 1.462, 21.858], [1.128, 8.319, 18.101], [9.764, 0.056, 22.344], [9.764, 9.12, 23.876], [9.795, 5.605, 20.219], [4.513, 9.435, 22.053], [8.013, 1.466, 21.862], [4.514, 7.968, 23.448], [1.013, 1.702, 19.754], [9.616, 4.257, 18.676], [1.01, 2.714, 23.449], [4.203, 2.191, 16.149], [6.257, 3.863, 23.871], [1.019, 6.95, 19.684], [7.894, 6.934, 19.831], [2.808, 4.297, 18.669], [8.015, 7.969, 23.449], [6.328, 8.084, 19.515], [6.261, 5.303, 22.348], [2.761, 5.304, 22.354], [4.524, 7.073, 19.651], [9.698, 4.141, 16.669], [1.013, 7.971, 23.453], [9.76, 1.424, 23.819], [6.272, 4.577, 16.224], [2.774, 0.279, 20.201], [2.771, 2.811, 20.011], [9.762, 5.306, 22.355], [8.016, 6.715, 21.866], [2.73, 9.5, 18.53], [9.771, 2.765, 20.042], [6.24, 0.736, 20.104], [8.013, 4.189, 22.061], [8.017, 9.437, 22.056], [1.066, 5.576, 18.188], [2.763, 6.676, 23.825], [1.082, 0.384, 18.2], [2.758, 1.421, 23.809], [1.012, 4.19, 22.066], [6.266, 6.673, 23.819], [8.127, 1.492, 19.731], [4.41, 5.635, 18.201], [4.508, 4.186, 22.056], [8.011, 2.717, 23.448], [9.76, 3.866, 23.881], [4.407, 1.534, 19.689], [0.952, 3.138, 18.227], [1.008, 6.717, 21.871], [6.297, 9.564, 16.994], [3.866, 5.857, 15.216], [9.55, 8.062, 19.49], [8.615, 8.862, 13.88], [4.538, 3.516, 12.722], [0.416, 8.157, 13.895], [0.615, 2.507, 15.262], [9.582, 6.492, 15.694], [5.94, 1.343, 15.94], [1.19, 4.951, 14.892], [9.552, 9.17, 16.416], [0.963, 3.642, 13.743], [0.094, 1.274, 11.49], [4.049, 0.562, 17.951], [10.061, 9.479, 14.806], [0.977, 3.786, 16.427], [8.314, 0.363, 18.111], [7.806, 2.708, 14.961]]}, "structure_after_r2SCAN": {"cell_angstrom": [10.5, 10.5, 29.0], "elements": "Si O O Si O O Si O O O O O O O O O O O Si Si O Si O O O O Si Si O O Si O O Si Si O Si O Si Si O O O O Si Si O O O O O O O Si Si O O O Si Si Si O O Si O O O Si O O O Si O O O O Hf O O O O Hf O O O O Hf O O O O O O Hf O Hf O O Hf O O O O Hf Hf Hf Hf Hf O Hf Hf Hf Hf O Hf Hf Hf O Hf O O O O Hf O Hf O O O O O O O O O O Hf O O Hf O Hf O O Ra Ra O O Al O O Ra O O O Al O O Al Al O Ra", "tags": "001001101000110110010000100110111011001001111000011011011100100101110101111211211112112222121222212212221121211121221122111221112212122211222112111111111111111111", "positions_angstrom": [[9.808, 4.388, 5.915], [6.827, 3.411, 7.708], [9.572, 6.862, 12.154], [0.954, 9.727, 6.362], [6.502, 7.398, 5.366], [4.75, 6.618, 9.893], [2.952, 4.487, 9.038], [2.878, 5.903, 8.27], [8.469, 7.351, 9.74], [0.759, 0.532, 5.376], [5.803, 4.938, 5.918], [9.678, 7.114, 7.37], [4.339, 5.538, 12.489], [1.847, 2.16, 13.346], [9.866, 4.404, 7.529], [3.281, 8.524, 9.0], [8.111, 2.47, 11.608], [4.779, 7.23, 7.203], [6.358, 0.833, 6.35], [10.456, 10.394, 10.633], [8.28, 4.0, 5.52], [10.03, 7.358, 5.807], [0.396, 3.266, 5.422], [7.738, 0.859, 7.249], [6.232, 3.972, 10.2], [0.888, 8.255, 5.681], [6.811, 3.658, 6.112], [9.758, 8.324, 12.804], [4.008, 10.209, 10.984], [4.859, 0.7, 7.066], [0.028, 4.239, 8.972], [2.998, 7.704, 11.447], [6.35, 3.789, 12.834], [3.263, 0.778, 7.5], [5.765, 3.123, 8.929], [2.89, 4.963, 10.602], [3.914, 7.117, 8.546], [10.159, 9.804, 7.384], [4.232, 1.239, 10.363], [6.037, 6.415, 6.561], [4.265, 3.652, 8.527], [10.203, 3.686, 12.464], [5.628, 1.594, 9.517], [1.556, 3.749, 8.781], [3.766, 6.24, 11.159], [0.844, 1.93, 6.227], [7.196, 6.24, 7.72], [6.655, 10.052, 5.369], [10.175, 5.834, 5.24], [0.343, 0.293, 14.762], [10.367, 5.594, 9.878], [2.39, 1.992, 6.79], [1.434, 9.755, 10.352], [1.436, 1.453, 14.744], [7.415, 8.677, 5.763], [9.771, 9.293, 11.548], [9.764, 3.117, 9.82], [3.176, 1.107, 9.09], [9.21, 0.554, 7.896], [8.287, 7.394, 8.138], [9.718, 2.627, 11.353], [6.299, 2.237, 5.505], [8.869, 8.301, 5.119], [2.914, 9.081, 10.488], [10.222, 1.77, 7.426], [8.104, 5.134, 11.277], [4.133, 2.395, 11.49], [7.195, 3.823, 11.474], [7.6, 8.695, 7.406], [9.34, 0.258, 9.483], [2.43, 9.941, 7.03], [9.137, 6.226, 10.731], [4.757, 3.553, 18.214], [9.753, 0.8, 20.063], [6.184, 6.07, 20.034], [6.199, 9.702, 23.741], [6.18, 5.075, 18.003], [4.069, 8.758, 17.8], [2.701, 9.705, 23.743], [7.978, 6.326, 18.024], [2.696, 6.19, 20.103], [9.878, 10.114, 18.172], [7.663, 3.722, 18.488], [4.445, 7.299, 21.738], [2.693, 8.688, 19.939], [2.738, 1.174, 15.653], [4.444, 3.301, 23.315], [9.697, 7.263, 23.7], [0.947, 10.024, 21.929], [2.697, 4.45, 23.752], [2.715, 4.245, 16.578], [6.195, 2.008, 23.685], [4.074, 3.539, 14.366], [2.698, 0.639, 22.209], [0.94, 2.053, 21.73], [6.199, 0.64, 22.212], [4.443, 2.049, 21.729], [1.061, 8.842, 17.985], [9.699, 0.643, 22.215], [9.699, 9.707, 23.747], [9.697, 6.148, 20.097], [4.448, 10.022, 21.924], [7.948, 2.052, 21.733], [4.449, 8.555, 23.319], [0.923, 2.227, 19.598], [9.581, 4.815, 18.512], [0.945, 3.301, 23.32], [4.112, 2.584, 16.114], [6.192, 4.45, 23.742], [0.941, 7.512, 19.572], [7.836, 7.454, 19.692], [2.7, 4.853, 18.533], [7.95, 8.556, 23.32], [6.268, 8.6, 19.378], [6.196, 5.89, 22.218], [2.696, 5.891, 22.225], [4.436, 7.601, 19.502], [9.67, 4.696, 16.486], [0.948, 8.557, 23.324], [9.695, 2.011, 23.69], [6.292, 5.117, 16.089], [2.696, 0.836, 20.082], [2.688, 3.353, 19.847], [9.697, 5.893, 22.226], [7.951, 7.301, 21.737], [2.659, 10.038, 18.402], [9.701, 3.323, 19.898], [6.198, 1.293, 19.984], [7.948, 4.775, 21.932], [7.952, 10.024, 21.927], [1.0, 6.079, 18.168], [2.698, 7.262, 23.696], [0.974, 0.879, 18.078], [2.693, 2.008, 23.68], [0.947, 4.777, 21.937], [6.201, 7.26, 23.69], [8.075, 2.035, 19.558], [4.339, 6.131, 18.068], [4.443, 4.772, 21.927], [7.946, 3.304, 23.319], [9.695, 4.452, 23.752], [4.347, 2.081, 19.576], [0.841, 3.633, 18.069], [0.943, 7.304, 21.742], [6.233, 10.011, 16.951], [3.463, 6.267, 14.984], [9.499, 8.625, 19.481], [8.595, 8.915, 13.818], [4.579, 3.661, 12.704], [0.403, 8.211, 13.962], [0.482, 2.727, 15.292], [8.4, 6.543, 15.28], [5.836, 1.779, 15.844], [1.196, 5.06, 14.594], [9.173, 9.161, 16.498], [0.954, 3.64, 13.636], [0.06, 1.262, 11.478], [4.044, 1.05, 17.905], [9.951, 9.372, 14.963], [0.886, 4.195, 16.221], [8.326, 0.949, 17.9], [7.959, 2.806, 15.046]]}, "run_times": ["melt and quench of 2 cells with the learned potential PET-MAD, 64 runs (162 atoms): 1,942 to 4,843 s each on 4 vCPUs (AMD EPYC, Intel Xeon).", "r²SCAN relaxation, 128 runs (162 atoms): 213 to 3,487 s each on 16 vCPUs (AMD EPYC, Intel Xeon).", "HSE06 single point, 4 runs (162 atoms): 489 to 642 s each on 16 vCPUs (AMD EPYC)."]}